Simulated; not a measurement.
{"formula": "PrMgGa", "space_group": "P-62m", "property": "electron–phonon coupling and superconductivity", "method": {"name": "An attempt at harmonic phonons and their coupling to the electrons by linear response in r²SCAN, without spin–orbit coupling, and then at the isotropic Eliashberg equations, with an assumed μ* of 0.13, the conventional value (arXiv:cond-mat/9604124), which we take at the phonons' root mean square energy", "program": "our DFT code"}, "notes": ["Our DFT code relaxed the crystal again in r²SCAN, where its volume is the same. Linear response gave its harmonic phonons and their coupling to the electrons, on a mesh that stands for a supercell 14 Å wide. The electrons' smearing of 0.4 eV, with which the phonons were calculated, can hide a weak charge-density wave. For the sums over the Fermi surface, the phonons and their coupling were interpolated onto a much denser mesh.", "The 4f moments of Pr, which would break the pairs and could remove any transition, are left out.", "The remaining notes are on the crystal's structure and ground state.", "Pr is calculated as trivalent, with its 4f electrons held in the core, so their moment and levels are left out. Its PAW file is pslibrary's, regenerated with an added f projector that was set by agreement with VASP."], "caution": "Some of these results are doubtful; see the notes after them.", "structure": {"cell": {"a": 7.504, "c": 4.558}, "sites": [["Pr", "3f", 0.4224, 0, 0], ["Mg", "3g", 0.7583, 0, 0.5], ["Ga", "1a", 0, 0, 0], ["Ga", "2d", "1/3", "2/3", 0.5]], "relaxed_in": "r²SCAN", "starting_structure": "a measured one from the Crystallography Open Database"}, "values": {"electron_phonon_coupling_lambda": null, "superconducting_temperature_without_4f_moments_K": null}, "ground_state": {"method": "r²SCAN", "program": "our DFT code", "energy_above_hull_meV_per_atom": 0, "magnetic_order_without_4f_moments": "none"}, "notes_on_the_results": {"notes": ["No value is given. It is a semimetal or a poor metal, with a plasma energy of 1.0 eV in r²SCAN, whose few carriers depend too much on the functional and the mesh.", "The run's numbers follow all the same. They may be far off.", "Coupling: λ = 0.10, with 0.09 states per eV per atom at r²SCAN's Fermi level. The density of states is averaged over much less than 0.1 eV, and a mean over that range differs from it. The phonons that couple have a logarithmic mean of 11.7 meV and a root mean square of 14.5 meV, so λ⟨ω²⟩ = 20 meV². That product goes inversely as the mass of the atoms that move, so it weighs light atoms most, and compares the strength of scattering only between crystals of like masses. The highest phonon is 32.7 meV.", "Phonons under 13.6 meV give half of λ. By wavevector, the 8% of the zone that couples most strongly gives half. The three lowest of the 27 branches give 25%. By the atoms that move, Pr gives 0.05, Mg gives 0.01 and Ga gives 0.04.", "Transition: the isotropic Eliashberg equations give none down to 0.1 K with an assumed repulsion of μ* = 0.13, or even 0.10.", "The coupling makes the electrons 1 + λ = 1.10 times as heavy, and with that their heat capacity over the temperature is γ = 0.73 mJ/(mol K²) per formula unit. The bands alone give a plasma energy of E = 1.0 eV and a Fermi speed of v = 0.33 × 10⁶ m/s, in the mean over directions. With no isotropic transition, no gap, penetration depth or coherence length is given.", "With an eighth of the points on the mesh for the Fermi surface, λ comes out 2% lower. The full mesh's density of states is within 3% of the converged one. The phonons' own mesh wasn't refined. At q = (0, 0, 0.5) and q = (0.5, 0, 0.5) in the reciprocal axes of the cell that is given, where a distortion would double the primitive cell, the phonons are merely interpolated, so an instability there could be missed.", "The remaining notes are on the crystal's structure and ground state.", "Learned potentials relaxed some other structures of this formula and put them higher, and DFT didn't calculate them, so one may still be lower."], "on_the_method": {"known_error": "In our tests on 39 superconductors it gave 0.3 to 5.5 times the measured transition temperature, and typically 1.3 times, on 20 its λ was typically 1.5 times the value inferred from experiment, and a few metals that hardly superconduct, or don't, got transitions of up to 12 K, but no crystal in those tests has 4f moments. Those runs had passed the checks that this one failed."}}, "run_times": {"this_property": ["Our DFT code, r²SCAN single point, 2 runs (9 atoms): 6 s (45 k-points) and 17 s (539 k-points) on 4 vCPUs (AMD EPYC).", "Our DFT code, r²SCAN relaxation (9 atoms, 200 k-points, 2 steps): 12 s on 4 vCPUs (AMD EPYC).", "Our DFT code, r²SCAN DFPT electron–phonon coupling with its ground state, Boltzmann resistivity and Eliashberg equations (9 atoms, 96 k-points, 12-point q-mesh, 2,592-point fine k- and q-mesh): 31 min on 16 vCPUs (AMD EPYC).", "Together these used 8.3 vCPU-hours."]}}